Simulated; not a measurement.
{"fragment": "Mo(N(CH3)2)4", "formula": "MoC8H24N4", "face": "Mo(321)", "about": "Part of a network of reactions for the thermal atomic layer deposition of Mo on itself. The slab was cut from the crystal at rev-vdW-DF2's lattice (a = 3.149 Å), and is 8.2 Å thick, with its lowest 45% of atoms held. It has narrow (110) terraces, between close-packed steps. In rev-vdW-DF2's tests of this slab with Cl, CO and an adatom, a finer k-mesh than the energies' moved an energy of adsorption by up to 0.02 eV (0.9%), a wider cell (where the site was the same) by 0.010 eV (0.5%), and more held layers by 0.007 eV (0.4%), where the percentages are of those energies' mean size.", "method": "Plane-wave PAW DFT. rev-vdW-DF2 made the structures and vibrations, from starts that learned potentials proposed, and r²SCAN+rVV10, optB88-vdW and RPBE are single points on those structures. optB88-vdW is close kin to rev-vdW-DF2, so their agreement shows little, and RPBE has no dispersion, so it binds large fragments too weakly. A star marks what is adsorbed. Each fragment is alone in its cell on a clean face, where a film that grows is crowded and rough. Energies are electronic, with no zero-point energy unless they say so. The slab is Mo99, with its lowest 45 atoms held, in a cell of 1.67 nm² by 27.5 Å, with a dipole correction. Its k-mesh is 2×2 shifted for structures and 2×2 shifted for energies, which are extrapolated from a Gaussian smearing of 0.2 eV. Each energy had a search for lower electronic states. rev-vdW-DF2's also tested for a magnet, and the other methods have spin only where it found one. Free molecules and solids were relaxed in rev-vdW-DF2 too, in cells and meshes of their own, and each method has one cutoff for them and the slab. Atoms count as bonded within 1.22 times the sum of their covalent radii plus 0.1 Å, and hollows of different stacking aren't told apart. Wavenumbers are with the slab held still, so by the reduced mass the stretch of a bond to one of its atoms is too low, by up to about half where that atom is much the lighter.", "search": "The learned potential PET-MAD relaxed 112 starts, which were made by bringing the free molecule down onto the face, and as that could put its centre on the slab, 72 more that were docked. It then tried 96 changes to the lowest. Another learned potential relaxed 144 more starts. DFT relaxed 4 of the proposed structures.", "known_errors": ["Against 9 binding energies of H, O and small molecules on Ru, Rh and Ir, derived from measurements, the mean absolute error was 0.33 eV (29% of the mean size) in rev-vdW-DF2, 0.49 (43%) in r²SCAN+rVV10, 0.33 (29%) in optB88-vdW and 0.29 (25%) in RPBE. In rev-vdW-DF2, all of them were too strong. RPBE's error is mostly that of NH₃ and two alkanes, which it binds too weakly or not at all. In rev-vdW-DF2, 7 differences between them of over 0.2 eV (0.61 on average) were 25% off, and 100% had the right sign. So rev-vdW-DF2 missed our pass mark (0.2 eV and 25%, with differences under 50% off and 85% right in sign). Trends between faces are barely tested. No measured case had a halogen, a precursor or a large ligand, or was on Mo or a compound.", "In all 26 whole reactions that were checked against tabulated enthalpies (of metal halides, carbonyls and RuO₄), all four methods put the way from the gaseous precursor to the film too far uphill, by a mean 1.6 to 1.9 eV a molecule (47% to 57% of the mean size). Their spread doesn't show this error, and how it's shared among the steps is unknown.", "A random 75 early fragments were searched again, about three times as hard and from another seed. In rev-vdW-DF2 that found a state over 0.1 eV lower (3% of a mean formation energy) in 6 of them, by at most 0.8 eV. The larger ones among them had had about 50 to 65 starts on PET-MAD, where later ones have 112."], "first_starts_that_became_something_else_on_PET-MAD": {"Mo(N(CH3)2)3* + N(CH3)2*": 7}, "adsorption_energy_eV": {"reaction": "Mo(N(CH3)2)4(g) → Mo(N(CH3)2)4*", "rev-vdW-DF2": -4.31, "r²SCAN+rVV10": -4.8, "optB88-vdW": -4.26, "RPBE": -0.95, "range": "3.85 eV, 108% of their mean size (0.54 eV without RPBE)", "signs": "agree"}, "formation_energy_eV": {"reaction": "Mo(solid) + 8 CH4(g) + 4 NH3(g) → Mo(N(CH3)2)4* + 10 H2(g)", "rev-vdW-DF2": 4.89, "r²SCAN+rVV10": 5.44, "optB88-vdW": 4.57, "RPBE": 9.99, "range": "5.42 eV, 87% of their mean size (0.87 eV without RPBE)", "signs": "agree"}, "desorption": {"about": "Whole, by detailed balance with an ideal gas, assuming that every collision sticks with no barrier, on 15 sites a nm². It may react sooner. The adsorbate's atoms vibrate harmonically on a rigid slab, with imaginary modes and those under 50 cm⁻¹ raised to that, which understates the entropy of what is loosely bound.", "°C": [200, 300, 400], "rev-vdW-DF2_zero_point_change_on_adsorbing_eV": 0.02, "free_energy_of_adsorption_at_10_Pa_eV": {"rev-vdW-DF2": [-2.57, -2.21, -1.84], "r²SCAN+rVV10": [-3.06, -2.69, -2.33], "optB88-vdW": [-2.52, -2.15, -1.79]}, "log10_rate_constant_per_s": {"rev-vdW-DF2": [-23.7, -15.7, -10.2], "r²SCAN+rVV10": [-28.9, -20.0, -13.8], "optB88-vdW": [-23.2, -15.3, -9.8], "range": [5.7, 4.7, 4.0]}, "unbound_at_this_structure_or_too_weakly_bound_for_a_rate_in": ["RPBE"]}, "in_rev-vdW-DF2": {"bonded": "Mo to 4 Mo; N to 1 Mo (×3); C to 1 Mo (×2)", "bonds_to_the_slab_Å": {"Mo1–Mo(s)": [2.52, 2.78, 2.84, 3.4], "N6–Mo(s)": [2.21], "N15–Mo(s)": [2.15], "C16–Mo(s)": [2.66], "N24–Mo(s)": [2.21], "C25–Mo(s)": [2.68]}, "own_bonds_Å": {"Mo1–N6": 2.24, "C2–N6": 1.47, "N6–C7": 1.47, "Mo1–N15": 2.26, "C11–N15": 1.47, "N15–C16": 1.46, "Mo1–N24": 2.16, "C20–N24": 1.48, "N24–C25": 1.48, "Mo1–N33": 1.99, "C29–N33": 1.44, "Mo1–C34": 2.68, "N33–C34": 1.45}, "bader_charge_e": -0.88, "bader_charges_e": {"Mo1": 1.16, "C2": 0.24, "N6": -1.08, "C7": 0.3, "C11": 0.3, "N15": -1.08, "C16": 0.25, "C20": 0.3, "N24": -1.1, "C25": 0.26, "C29": 0.33, "N33": -1.05, "C34": 0.31}, "work_function_eV": {"clean": 4.46, "with_it": 3.38}, "d_band_centre_of_the_bonded_atoms_when_clean_eV": -0.17, "largest_move_of_a_slab_atom_Å": 0.26, "wavenumbers_cm-1": "56 69 78 86 90 103 127 129 141 155 158 172 181 194 206 209 214 233 249 251 256 269 272 287 304 307 318 338 349 357 369 397 408 429 447 501 502 509 532 876 893 898 906 992 999 1012 1029 1038 1039 1039 1053 1076 1083 1086 1089 1092 1104 1110 1147 1168 1176 1187 1217 1325 1327 1351 1374 1376 1380 1384 1391 1393 1394 1399 1406 1408 1410 1418 1425 1430 1431 1436 1446 1449 1459 1461 1471 2634 2640 2723 2763 2774 2824 2827 2859 2861 2862 2866 2872 2873 2877 2893 2906 2909 2921 2922 2924 2953 3054 3064 3084", "poses_and_their_eV_above_it_on_the_structures_mesh": [["Mo to 4 Mo; N to 1 Mo (×3); C to 1 Mo (×2)", 0.0], ["Mo to 3 Mo; N to 1 Mo (×3)", 0.07], ["Mo to 4 Mo; N to 1 Mo (×3)", 0.31]], "structure_Å": "Mo1 0.00 0.00 1.93; C2 -1.41 -3.01 1.77; H3 -2.34 -2.44 1.53; H4 -1.53 -3.36 2.81; H5 -1.37 -3.94 1.15; N6 -0.21 -2.20 1.56; C7 0.90 -3.00 2.09; H8 1.87 -2.58 1.81; H9 0.83 -3.11 3.19; H10 0.82 -4.05 1.68; C11 -0.53 3.28 2.62; H12 -0.67 3.21 3.71; H13 -1.50 3.23 2.11; H14 -0.11 4.27 2.39; N15 0.38 2.22 2.13; C16 1.73 2.64 2.50; H17 2.49 1.91 2.17; H18 1.87 2.77 3.60; H19 1.95 3.67 2.10; C20 -2.49 -0.75 3.46; H21 -1.74 -1.54 3.63; H22 -2.55 -0.15 4.39; H23 -3.47 -1.22 3.30; N24 -2.12 0.12 2.33; C25 -3.00 1.30 2.44; H26 -4.05 0.99 2.58; H27 -2.97 1.93 1.52; H28 -2.71 1.95 3.29; C29 3.13 -0.54 2.72; H30 3.42 -0.56 1.66; H31 3.44 -1.51 3.17; H32 3.73 0.25 3.23; N33 1.72 -0.31 2.87; C34 1.30 -0.28 4.26; H35 1.45 -1.25 4.77; H36 1.83 0.50 4.83; H37 0.21 -0.04 4.34; Mo(s) -0.10 -1.37 -0.48; Mo(s) 2.18 0.01 -0.69; Mo(s) -2.18 0.23 0.12; Mo(s) 0.28 1.68 0.06; Mo(s) 2.70 3.02 0.05"}, "doubts": ["Some of these results are doubtful; see the notes after them."], "notes_on_the_results": {"doubts": ["In DFT 1 of its 4 starts didn't stay whole, and the lowest of those became Mo(N(CH3)2)2* + 2 N(CH3)2*, so this minimum may be a high and short-lived one, whose energy is no guide to how strongly the face binds it."]}, "run_times": ["a search for a fragment's poses with the learned potential PET-MAD (136 atoms): 3,778 s on 16 vCPUs (Intel Xeon).", "relaxations with a learned potential, and not DFT (136 atoms): 51 s on one shared H100.", "rev-vdW-DF2 relaxation of a slab, 5 runs (99 to 136 atoms): 82 to 2,101 s each on 16 vCPUs (AMD EPYC, Intel Xeon).", "rev-vdW-DF2 single point on a slab, with a search for lower electronic states, 4 runs (99 to 136 atoms): 55 to 1,625 s each on 16 vCPUs (AMD EPYC, Intel Xeon).", "r²SCAN+rVV10 single point on a slab, with a search for lower electronic states, 2 runs (99 to 136 atoms): 239 to 417 s each on 16 vCPUs (AMD EPYC).", "optB88-vdW single point on a slab, with a search for lower electronic states, 2 runs (99 to 136 atoms): 90 to 105 s each on 16 vCPUs (AMD EPYC).", "RPBE single point on a slab, with a search for lower electronic states, 2 runs (99 to 136 atoms): 40 to 117 s each on 16 vCPUs (AMD EPYC, Intel Xeon).", "rev-vdW-DF2 force constants of an adsorbate by finite differences in the DFT code, 7 runs (136 atoms): 1,649 to 4,562 s each on 16 vCPUs (AMD EPYC, Intel Xeon)."]}